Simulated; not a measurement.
{"formula": "Fr2GdAgCl6", "space_group": "Fm-3m", "property": "refractive index and optical absorption", "method": {"name": "r²SCAN+rVV10 by independent particles, moved to HSE06's gap, without excitons, local fields, phonons or spin–orbit coupling", "program": "dft", "known_error": "We have no test on magnets, and in our tests on 54 other crystals with direct gaps over 1.2 eV, it missed the refractive index measured below the gap by 3% on average."}, "notes": ["In a magnet one shift for all transitions is crude, and those within an ion's own shell, which colour many such crystals, are missing. r²SCAN+rVV10 misplaces the f levels of Gd, so the transitions from or to them are unreliable.", "Spin–orbit coupling, which is left out, narrows the band gap by an estimated 0.18 eV, and may move the onsets by as much.", "The onsets rest on HSE06's gap, which is too narrow in such halides, and leave out excitons, which lower a real edge and so take back part of that error. In our tests on five, that gap lay from 1.5 eV under the measured edge of absorption to 0.3 above it.", "The remaining notes are on the crystal's structure and ground state.", "Nearly all the compounds of Fr from which the hull is built are copies of like elements' compounds, so a missing competing phase is likelier than usual.", "The gap of a halide in r²SCAN+rVV10 is typically 25 to 35% too narrow, by our tests.", "With spin–orbit coupling a gap in r²SCAN+rVV10 is usually too narrow, so it needn't be nearer the real one than the gap without.", "r²SCAN+rVV10 can choose the wrong magnetic order, or give one to a crystal that really has none."], "caution": "The crystal's structure or ground state is in some doubt; see the notes after the results.", "structure": {"cell": {"a": 10.72}, "sites": [["Fr", "8c", 0.25, 0.25, 0.25], ["Ag", "4a", 0, 0, 0], ["Gd", "4b", 0.5, 0.5, 0.5], ["Cl", "24e", 0.2526, 0, 0]], "relaxed_in": "r²SCAN+rVV10", "starting_structure": "a guess, made by putting other elements into another crystal's structure, with its cell estimated from like compounds, by learned potentials and a fit to DFT's volumes"}, "values": {"refractive_index_at_long_wavelengths": 1.72, "electronic_permittivity": 2.96, "refractive_index_at_589_nm": 1.74, "abbe_number": 53, "onset_of_direct_absorption_at_1_per_μm_eV": 5.61, "onset_above_band_gap_eV": 0.47, "onset_of_direct_absorption_at_10_per_μm_eV": 7.05, "direct_absorption_at_589_nm_per_μm": 0, "efficiency_of_an_ideal_solar_cell_0.5_μm_thick_by_direct_absorption_percent": 0.0}, "ground_state": {"method": "r²SCAN+rVV10", "program": "dft", "energy_above_hull_meV_per_atom": 0, "magnetic_order": "ferromagnetic", "kind_of_order_is_decided_in_this_method": false}, "notes_on_the_results": {"notes": ["Every transition is moved up by 2.19 eV, which makes the least direct gap 5.43 eV, as in HSE06. The band gap in HSE06 is 5.14 eV, and without phonons nothing is absorbed between the two.", "The transition across r²SCAN+rVV10's least direct gap, at L, is forbidden or nearly so: its Kane energy 2|p|²/m is under 0.01 eV. The first transition at that point whose mean Kane energy is 1 eV or more lies 2.31 eV higher.", "Up to 12 eV, the mean ε₂, smoothed by 0.1 eV, has peaks of 0.29 at 5.9 eV, 1.5 at 7.8 eV, 4.0 at 9.1 eV and 3.5 at 10.8 eV.", "The remaining notes are on the crystal's structure and ground state.", "The magnetic order is undecided, since the lowest states are too close to rank with confidence. The spins lie 7.6 Å or more apart and hardly couple, so they would be paramagnetic at all but the lowest temperatures."]}, "run_times": {"this_property": ["HSE06 single point with band energies (10 atoms, 16 k-points, bands at 2 k-points, spin-polarised): 22 s on 16 vCPUs (Intel Xeon).", "r²SCAN+rVV10 single point with independent-particle optics, 2 runs (10 atoms, 128 k-points, spin-polarised): 1.7 min (1 k-point for the optics, 35 empty bands) and 13 min (67 empty bands, k·p interpolation between the k-points) on 4 vCPUs (Intel Xeon).", "Together these used 66 vCPU-minutes."]}}